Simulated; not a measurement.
{"property": "segregation of a dopant, solute or vacancy to a planar fault", "host": "Ir", "host_structure": "fcc", "fault": "coherent twin boundary on (1 1 1)", "guest": "Ti on a site of Ir", "series": ["Guests on sites of Ir at the coherent twin boundary on (1 1 1) in fcc Ir"], "definition": "A segregation energy is that of the cell with the guest at a site, less that with it at the reference, 8.9 Å from the fault's middle. A negative one means that the fault binds the guest.", "method": "r²SCAN, with plane waves and PAW, in a fixed periodic cell of 192 sites, in which the faults lie 18 Å apart and the guest 9.4 Å from its images. The learned potential PET-MAD, which knows no charge, relaxed 15 starts, with the guest or its neighbours pushed off each site. r²SCAN relaxed every atom, from each ideal site, keeping each start's symmetry. The plane waves faded out smoothly about a cutoff of 570 eV, with Gaussian smearing of 0.2 eV, and energies are taken to zero width. It was relaxed on 4×4×1 k-points, and its energy is on 7×7×2. The DFT code's search for lower electronic states ran on each final structure, on the coarser mesh, and included magnetic ones. PBEsol and RPBE repeated the main sites as single points on r²SCAN's structures, at 330 and 330 eV. The structures were scaled by 0.996 for PBEsol and 1.011 for RPBE, which brings the pure host to that functional's own volume. There is no spin–orbit coupling, and no vibration or temperature. Neighbours are listed out to 3.32 Å, or to 1.22 times the nearest one's distance if that is more.", "known_errors": "No segregation energy has been checked directly. The changes that they imply in an intrinsic fault's energy missed their check against four measured alloys of Cu and Ag, with 5 to 10% of solute: all fell, as measured, but the median error was 75% (8 mJ/m²), and the three of Cu fell too far. Wider or longer cells, or denser k-meshes, moved the energies of ten substitutional solutes in nonmagnetic elemental metals by 0.005 eV (5%) on average, and at most by 0.02. Larger cells weren't tried in compounds. A search with three times the starts and no symmetry changed one of 13 cases drawn at random, none of them an interstitial, by over 0.01 eV. That was Ni in TiN, by 0.06, which can leave its site in several directions. A metal's expansion is an estimate, corrected by the finer mesh's stress and a guessed stiffness, and can differ by 0.05 Å from its relaxed structure's.", "doubts": ["Some of these results are doubtful; see the notes after them."], "segregation_energy_on_the_site_nearest_the_fault's_middle_eV": {"r2SCAN": -0.114, "PBEsol": -0.126, "RPBE": -0.11}, "agreement": "The methods agree on the sign. They span 0.016, or 14% of their mean size.", "lowest_site_near_the_fault": {"height_ang": -2.23, "segregation_energy_eV": {"r2SCAN": -0.168, "PBEsol": -0.15, "RPBE": -0.14}}, "sites": [{"height_ang": 0.0, "segregation_energy_eV": {"r2SCAN": -0.114, "PBEsol": -0.126, "RPBE": -0.11}, "r2SCAN": {"without_the_guest": {"stacking": "hexagonal", "neighbours_ang": "6 Ir at 2.719, 6 Ir at 2.727", "bader_charge_e": -0.02}, "neighbours_ang": "6 Ir at 2.697, 6 Ir at 2.713", "move_off_the_site_ang": 0.0, "bader_charge_e": 1.61, "segregation_on_the_coarser_mesh_eV": -0.132}}, {"height_ang": -2.23, "segregation_energy_eV": {"r2SCAN": -0.168, "PBEsol": -0.15, "RPBE": -0.14}, "r2SCAN": {"without_the_guest": {"stacking": "cubic", "neighbours_ang": "3 Ir at 2.710, 6 Ir at 2.719, 3 Ir at 2.727", "bader_charge_e": 0.01}, "neighbours_ang": "9 Ir at 2.694, 3 Ir at 2.732", "move_off_the_site_ang": 0.04, "bader_charge_e": 1.62, "segregation_on_the_coarser_mesh_eV": -0.153}}, {"height_ang": -4.44, "segregation_energy_eV": {"r2SCAN": 0.021}, "r2SCAN": {"without_the_guest": {"stacking": "cubic", "neighbours_ang": "3 Ir at 2.710, 9 Ir at 2.720", "bader_charge_e": 0.0}, "neighbours_ang": "9 Ir at 2.698, 3 Ir at 2.707", "move_off_the_site_ang": 0.0, "bader_charge_e": 1.61, "segregation_on_the_coarser_mesh_eV": 0.016}}, {"height_ang": -6.66, "segregation_energy_eV": {"r2SCAN": 0.039}, "r2SCAN": {"without_the_guest": {"stacking": "cubic", "neighbours_ang": "12 Ir at 2.720", "bader_charge_e": 0.0}, "neighbours_ang": "6 Ir at 2.698, 3 Ir at 2.705, 3 Ir at 2.714", "move_off_the_site_ang": 0.0, "bader_charge_e": 1.61, "segregation_on_the_coarser_mesh_eV": 0.051}}, {"height_ang": -8.88, "role": "the reference", "stands_at_eV": 0.0, "r2SCAN": {"without_the_guest": {"stacking": "cubic", "neighbours_ang": "12 Ir at 2.719", "bader_charge_e": 0.0}, "neighbours_ang": "6 Ir at 2.698, 6 Ir at 2.708", "move_off_the_site_ang": 0.0, "bader_charge_e": 1.61}}], "change_in_the_fault's_energy_for_each_percent_of_those_sites_mJ_per_m2": {"about": "It's an estimate for dilute guests spread at random, with no segregation. One part sums the energies on the 5 atomic planes of Ir nearest the fault, and is uncertain by about 4.9, from the reference alone. The other is from the fault's own stress, as each per cent changes the lattice by +0.008%, taken as alike along all axes.", "r2SCAN": -10.3, "its_parts": {"from_the_sites": -10.2, "from_the_lattice": -0.1}}, "relaxation_volume_at_the_reference_from_the_cell's_pressure_r2SCAN_ang3": 0.4, "clean_fault_r2SCAN": {"energy_mJ_per_m2": 203, "expansion_along_the_normal_ang": 0.0, "volume_for_each_site_ang3": 14.22}, "perfect_crystal_r2SCAN": {"space_group": "Fm-3m (225)", "unstrained_cell_to_which_the_indices_refer": {"a_ang": 3.845, "b_ang": 3.845, "c_ang": 3.845, "alpha": 90.0, "beta": 90.0, "gamma": 90.0}, "bulk_modulus_at_fixed_shape_and_sites_GPa": 377}, "structures_r2SCAN": {"about": "The atoms are those nearest the guest, in Å from it, with z along the fault's normal.", "cell_ang": [[8.157, -4.709, 0.0], [0.0, 9.419, 0.0], [0.0, 0.0, 35.528]], "at_a_height_of_0.0_ang": ["Ti 0.000 0.000 0.000", "Ir -1.349 0.779 -2.202", "Ir -1.349 0.779 2.202", "Ir 0.000 -1.558 -2.202", "Ir 0.000 -1.558 2.202", "Ir 1.349 0.779 -2.202", "Ir 1.349 0.779 2.202", "Ir 1.354 2.351 0.000", "Ir 2.713 -0.003 0.000", "Ir -1.359 -2.348 0.000", "Ir 1.359 -2.348 0.000", "Ir -2.713 -0.003 0.000", "Ir -1.354 2.351 0.000", "Ir -2.713 -1.566 -2.223", "Ir -2.713 -1.566 2.223", "Ir 2.713 -1.566 -2.223", "Ir 2.713 -1.566 2.223", "Ir 0.000 3.133 -2.223", "Ir 0.000 3.133 2.223", "Ir -1.357 -0.783 -4.429", "Ir -1.357 -0.783 4.429", "Ir 0.000 1.567 -4.429", "Ir 0.000 1.567 4.429", "Ir 1.357 -0.783 -4.429", "Ir 1.357 -0.783 4.429", "Ir -4.077 -2.354 0.000", "Ir 0.000 4.708 0.000", "Ir 4.077 -2.354 0.000", "Ir 4.075 0.787 -2.227", "Ir 4.075 0.787 2.227"], "at_the_reference": ["Ti 0.000 0.000 0.000", "Ir 1.349 2.336 0.000", "Ir 2.698 0.000 0.000", "Ir -1.349 -2.336 0.000", "Ir 1.349 -2.336 0.000", "Ir -2.698 0.000 0.000", "Ir -1.349 2.336 0.000", "Ir 1.353 0.781 -2.211", "Ir -1.353 -0.781 2.211", "Ir 1.353 -0.781 2.211", "Ir 0.000 -1.563 -2.211", "Ir 0.000 1.563 2.211", "Ir -1.353 0.781 -2.211", "Ir 2.715 1.568 2.214", "Ir -2.715 -1.568 -2.214", "Ir 0.000 -3.135 2.214", "Ir 2.715 -1.568 -2.214", "Ir -2.715 1.568 2.214", "Ir 0.000 3.135 -2.214", "Ir -4.078 -0.788 2.218", "Ir 2.721 3.137 -2.218", "Ir -2.721 -3.137 2.218", "Ir 4.078 0.788 -2.218", "Ir -1.357 -3.925 -2.218", "Ir 2.721 -3.137 2.218", "Ir 1.357 -3.925 -2.218", "Ir 4.078 -0.788 2.218", "Ir -4.078 0.788 -2.218", "Ir -1.357 3.925 2.218", "Ir -2.721 3.137 -2.218"]}, "notes_on_the_results": {"doubts": ["The two farthest sites differ by 0.039 eV, or 23% of the largest energy near the fault, so the reference is that uncertain."]}, "run_times": ["r²SCAN relaxation of the perfect crystal, in the DFT code (1 atoms): 14 s on 8 vCPUs (AMD EPYC).", "r²SCAN relaxation of a fault, with single points of it and of the perfect crystal, in the DFT code, in which at least one calculation stopped for want of memory (16 atoms): 831 s on 16 vCPUs (AMD EPYC).", "a search of a guest's sites and forms on the learned potential PET-MAD (192 atoms): 62 s on 16 vCPUs (AMD EPYC).", "r²SCAN runs of the wide cell without a guest, in the DFT code (192 atoms): 273 s on 16 vCPUs (Intel Xeon).", "r²SCAN runs of the wide cell without a guest, in the DFT code (192 atoms): 569 s on 32 vCPUs (AMD EPYC).", "r²SCAN relaxation and single point of a guest at one site, in the DFT code, 5 runs (192 atoms): 2,408 to 3,565 s each on 32 vCPUs (AMD EPYC).", "PBEsol search for the perfect crystal's volume, in the DFT code (1 atoms): 5 s on 8 vCPUs (AMD EPYC).", "PBEsol single points on r²SCAN's structures, in the DFT code, 3 runs (192 atoms): 1,105 to 2,625 s each on 16 vCPUs (AMD EPYC).", "RPBE search for the perfect crystal's volume, in the DFT code (1 atoms): 4 s on 8 vCPUs (AMD EPYC).", "RPBE single points on r²SCAN's structures, in the DFT code, 3 runs (192 atoms): 846 to 1,440 s each on 16 vCPUs (AMD EPYC)."]}